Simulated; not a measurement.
{"formula": "C7H6N2O5", "space_group": "Cc", "property": "band gap", "method": {"name": "HSE06, without phonons or spin–orbit coupling, but for the values that name the coupling", "program": "dft", "known_error": ""}, "notes": ["HSE06's band edges were sought on its k-mesh, at points where the ground state's bands lie at or near their edges, and where its own levels pointed to a narrower gap. So a place that symmetry doesn't fix is usually taken from those bands, and is only rough.", "Coordinates of k are in the reciprocal axes of the conventional cell."], "caution": "The crystal's structure or ground state is in some doubt; see the notes after the results.", "values": {"band_gap_eV": 3.69, "gap_type": "direct", "valence_top_at": "near k = (0.19, 0.67, 0.03)", "conduction_bottom_at": "near k = (0.19, 0.67, 0.03)", "least_direct_gap_eV": 3.69, "band_gap_with_spin_orbit_eV": 3.69}, "structure": {"cell": {"a": 3.552, "b": 14.703, "c": 14.578, "beta": 92.3}, "sites": [["C", "4a", 0, 0.0228, 0], ["C", "4a", 0.0593, 0.0662, 0.4725], ["C", "4a", 0.0934, 0.0479, 0.0894], ["C", "4a", 0.1977, 0.1284, 0.5367], ["C", "4a", 0.2464, 0.0148, 0.6522], ["C", "4a", 0.2724, 0.1984, 0.7638], ["C", "4a", 0.2968, 0.1069, 0.6282], ["H", "4a", 0.1163, 0.2607, 0.7484], ["H", "4a", 0.0589, 0.1173, 0.1118], ["H", "4a", 0.0826, 0.1456, 0.786], ["H", "4a", 0.3827, 0.4275, 0.4522], ["H", "4a", 0.4936, 0.2106, 0.8159], ["H", "4a", 0.4911, 0.4116, 0.903], ["O", "4a", 0.091, 0.2817, 0.5535], ["O", "4a", 0.0876, 0.4751, 0.2904], ["O", "4a", 0.2724, 0.0983, 0.2613], ["O", "4a", 0.4036, 0.2368, 0.437], ["O", "4a", 0.4548, 0.1717, 0.6808], ["N", "4a", 0.2355, 0.2229, 0.5074], ["N", "4a", 0.3749, 0.0215, 0.241]], "relaxed_in": "r²SCAN+rVV10", "starting_structure": "a measured one from the Crystallography Open Database"}, "ground_state": {"method": "r²SCAN+rVV10", "program": "dft", "energy_above_hull_meV_per_atom": 578, "band_gap_eV": 2.74, "magnetic_order": "none"}, "notes_on_the_results": {"notes": ["The conduction bands are as low at the zone-boundary point k = (0, 1, 0), to within 0.01 eV.", "Spin–orbit coupling doesn't change the gap in r²SCAN on this structure, and so is taken not to change HSE06's.", "The remaining notes are on the crystal's structure and ground state.", "Its volume ends 9% smaller and its cell's a ends 8% shorter than in the measured structure from which it began. The calculation leaves out thermal and zero-point expansion."]}, "run_times": {"this_property": ["HSE06 single point with band energies (40 atoms, 45 k-points, bands at 9 k-points): 63 s on 16 vCPUs (AMD EPYC).", "r²SCAN single point, 2 runs (40 atoms): 8 s (40 k-points) and 17 s (144 k-points) on 16 vCPUs (AMD EPYC).", "r²SCAN single point with band energies, 2 runs (40 atoms, 40 k-points): 14 s (bands at 27 k-points) and 18 s (bands at 56 k-points) on 16 vCPUs (AMD EPYC).", "r²SCAN+SOC single point with band energies (40 atoms, 40 k-points, with a search for the band edges over many further k-points): 1.9 min on 16 vCPUs (AMD EPYC).", "Together these used 63 vCPU-minutes.", "Of these, the runs added for a study of the band edges with spin–orbit coupling (methods run: r²SCAN, r²SCAN+SOC) used 46 vCPU-minutes.", "A calculation may also rest on runs that weren't added for it."]}}